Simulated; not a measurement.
{"film": "amorphous In–Ga–Zn oxide (In:Ga:Zn = 2:3:1)", "defect": "one H in an oxygen vacancy", "method": "Plane-wave PAW DFT in VASP 6.6.1, with the potentials In_d, Ga_d_GW, Zn, O and H, at 450 eV, in a periodic amorphous cell of about 72 metal atoms, made self-consistent at the one k-point (¼, ¼, ¼). Each run begins with a rough one in PBEsol, which in a charged cell gives a BRMIX warning, as it starts from neutral atoms. Every run is a single point at a structure that r²SCAN relaxed in our DFT code, in a cell that a learned potential had quenched. A defect's structure is a minimum from a search about one site. It needn't be the lowest there, nor its charge the stable one. The cell has one defect for about 100 O, and a uniform background cancels any charge. Its O are matched to the perfect film's by the least movement, which also names any vacant site, and a distance from the defect is from the nearest of that site and its H. r²SCAN and LAK are meta-GGAs, and HSE06 is a screened hybrid. A quadrupole coupling, as NMR sees it, is C_Q = eQV_zz/h, where V_zz is the largest principal value in size of the electric field gradient at the nucleus, with the atoms at rest and no spin. η is that tensor's asymmetry, from 0 to 1, and near 1 the sign of C_Q means little. Q is 2.85783 for ²H, −25.58 for ¹⁷O, 772 for ¹¹⁵In, 107 for ⁷¹Ga and 122 for ⁶⁷Zn, in mb (Pyykkö, Mol. Phys. 116, 1328, 2018), the last good to 8%. The cores are frozen, so their polarisation is left out. The atoms described are any H, any hydroxyl's O, the nearest metal to any H on metal and, where electrons are trapped, the nearby metal or pair of metals whose spheres gain most s electrons in r²SCAN. Beside an H, those must also match the metals that hold the electrons in our DFT code. If that leaves no O or no metal, the most changed one is added, which is that within 4 Å whose 1s level the defect moves most, up or down. In, Ga and Zn count as bonded to O within 2.65, 2.35 and 2.5 Å, and to H within 2.45, 2.2 and 2.25, and H to O within 1.3.", "film's_making": "The film is modelled by 8 cubic, periodic and stoichiometric cells of 174 atoms, with no surface and no hydrogen of their own. A learned potential cooled each from a melt, at 10 K/ps from 1,900 to 700 K, at no pressure. r²SCAN relaxed the cells to zero pressure, though a cube keeps a shear stress of about 1 GPa, and aged them: it put a vacancy (neutral, and +2) or a proton at each O, or a hydride beside each metal atom, relaxed, undid that and relaxed again, and kept any form that was over 0.04 eV lower with no O–O or metal–metal bond. A wider search can still find lower ones. A sputtered or ALD film isn't made so, and its structure may differ.", "known_errors": "Against PySCF's r²SCAN with all electrons in 11 small molecules, the gradients at In, Ga and Zn were on average 10 to 12% too small with the usual potentials, and 2 to 4% with semicore ones, which free the next s and p shells. With either they were about 4% too small at O, and 3% too large at H. In four cells of amorphous InGaZnO₄, semicore potentials raised In's by 10%, Ga's by 9% and Zn's by 4%. No value here is corrected for that. In five defects' cells with the usual potentials, a cutoff of 600 eV or four k-points moved an element's in r²SCAN by under 1% on average. No larger cell was tried, and no second code has repeated a film.", "lab_check": "Against seven measured couplings of Zn, Ga and O in crystalline oxides and hydroxides, r²SCAN's median miss was 20%, which misses our bar of 15%, LAK's 20% and HSE06's 18%. r²SCAN's were 20 to 26% too small at three Ga, 43% at the one Zn, and up to 17% too large at three O. With semicore potentials, which we tried afterwards, its median miss was 18%. We found none at In or H, or in a film.", "series": "Quadrupole couplings: single H atoms in oxygen vacancies in amorphous In–Ga–Zn oxide (In:Ga:Zn = 2:3:1)", "cell": {"name": "cell 6, site 116", "atoms_with_no_defect": "In24 Ga36 Zn12 O102", "side_Å": 13.13, "film's_density_g/cm³": 5.81}, "charge": "+1", "hydrogen_is": "H on metal", "metals_about_the_vacant_site_in_the_perfect_film": "Ga2Zn", "atoms_within_4_Å_of_the_defect_or_described_below,_by_their_numbers_in_this_cell,_xyz_in_Å": "the vacant site: -0.55 -0.63 -0.52; H 173: 0.00 0.00 0.00; Ga 52: 1.10 -0.77 -0.89; Ga 43: -1.37 -2.12 -0.33; O 154: -0.26 -1.77 -1.79; Zn 63: -0.84 1.84 0.08; O 95: 0.16 1.77 1.78; O 77: -2.99 -1.28 -0.05; O 98: 2.57 0.10 0.74; O 167: -0.51 -2.75 1.16; O 90: -0.46 2.23 -1.89; O 102: 2.09 0.15 -2.11; In 18: 1.44 0.32 2.60; O 87: -2.61 1.41 0.95; O 126: 2.09 -2.31 -0.28; O 127: -0.46 -0.44 3.17; Zn 67: -1.46 1.05 2.71; Zn 62: 1.55 1.97 -2.12; Ga 30: 1.33 -2.86 1.35; Zn 71: -0.68 -1.78 -3.80; O 157: 2.08 2.78 -0.36; O 166: -2.30 -3.64 -0.80; Ga 48: -3.93 0.05 0.80; O 118: 1.97 -1.77 2.65; O 156: -3.39 -1.72 -2.76; Ga 41: -3.90 -2.56 -1.22; Ga 55: 3.49 1.71 0.64; O 137: -0.55 3.94 0.41", "about_this_form": ["The film doesn't go back once this defect is undone, so its changes include a lasting rearrangement."], "nuclei": [{"nucleus": "²H of atom 173", "is": "an H on metal", "neighbours_(and_how_many_O_each_metal_has)": "Ga at 1.61 Å (3 O), Zn at 2.03 Å (4 O); nearest O at 2.51 and 2.53 Å", "C_Q_MHz": {"r²SCAN": 0.066, "LAK": 0.069, "HSE06": 0.068}, "η": {"r²SCAN": 0.12, "LAK": 0.13, "HSE06": 0.14}}, {"nucleus": "¹⁷O of atom 137", "is": "the most changed O within 4 Å", "neighbours_(and_how_many_O_each_metal_has)": "Ga at 1.94 Å (5 O), In at 2.14 Å (6 O), Zn at 2.14 Å (4 O), In at 2.17 Å (6 O)", "from_the_defect_Å": 4.0, "in_the_perfect_film": "Ga at 1.93 Å (5 O), In at 2.08 Å (6 O), In at 2.12 Å (6 O)", "moved_from_there_Å": 0.1, "in_the_perfect_film_in_r²SCAN": {"C_Q_MHz": 3.24, "η": 0.67}, "C_Q_MHz": {"r²SCAN": -1.88, "LAK": -1.86, "HSE06": -1.93}, "η": {"r²SCAN": 0.62, "LAK": 0.54, "HSE06": 0.71}}, {"nucleus": "⁷¹Ga of atom 52", "is": "the nearest metal to an H on metal", "neighbours": "O at 1.82, 1.91 and 1.92 Å; H at 1.61 Å; nearest metal Ga at 2.87 Å", "from_the_defect_Å": 1.62, "in_the_perfect_film": "O at 1.82, 1.83, 1.84 and 1.97 Å; nearest metal In at 2.95 Å", "moved_from_there_Å": 0.8, "in_the_perfect_film_in_r²SCAN": {"C_Q_MHz": 26.3, "η": 0.33}, "C_Q_MHz": {"r²SCAN": -16.4, "LAK": -16.6, "HSE06": -16.8}, "η": {"r²SCAN": 0.83, "LAK": 0.82, "HSE06": 0.83}}], "other_atoms_within_4_Å": {"columns": "the atom (and its neighbours), its distance from the defect in Å, C_Q in MHz in the perfect film in r²SCAN, the same here in r²SCAN, LAK and HSE06, and η here in r²SCAN", "rows": ["Ga 43 (4 O) 1.71 18.8 10.9 11.2 11.5 0.26", "O 154 (Ga2Zn, was In2Ga) 1.74 5.59 4.69 4.32 4.94 0.52", "Zn 63 (4 O and 1 H, was 4 O) 2.03 -19.1 -17.0 -17.3 -17.6 0.80", "O 95 (In2Zn2) 2.51 -2.24 2.38 2.15 2.51 0.82", "O 77 (Ga3) 2.57 5.10 5.74 5.28 5.95 0.71", "O 98 (In2Ga) 2.67 4.98 2.54 2.41 2.68 0.09", "O 167 (InGa2) 2.71 3.74 4.81 4.51 5.01 0.39", "O 90 (InGaZn2) 2.96 1.69 -3.06 -3.00 -3.23 0.95", "O 102 (Ga2Zn) 2.97 5.84 5.23 4.88 5.42 0.46", "In 18 (5 O) 2.99 117 102 101 106 0.85", "O 87 (GaZn3) 3.12 2.67 2.66 2.40 2.76 0.87", "O 126 (In2Ga2) 3.12 3.87 3.16 2.98 3.25 0.60", "O 127 (In2Zn) 3.23 5.15 5.28 4.86 5.53 0.62", "Zn 67 (4 O) 3.26 32.3 29.5 30.0 30.3 0.91", "Zn 62 (4 O) 3.28 12.9 14.4 14.7 14.8 0.77", "Ga 30 (4 O) 3.43 11.9 13.0 13.0 13.6 0.81", "Zn 71 (4 O) 3.48 29.6 12.0 12.2 12.3 0.81", "O 157 (In2GaZn) 3.49 -0.51 -0.86 -0.84 -0.84 0.77", "O 166 (InGa2) 3.50 4.58 -3.71 -3.49 -3.89 0.79", "Ga 48 (4 O) 3.69 8.8 10.9 10.8 11.0 0.32", "O 118 (InGaZn, was In2GaZn) 3.75 2.88 4.38 4.12 4.54 0.76", "O 156 (GaZn2) 3.79 4.67 -2.95 -2.74 -3.13 0.65", "Ga 41 (5 O) 3.93 -10.7 -7.5 -7.6 -7.8 0.80", "Ga 55 (5 O) 3.93 -26.3 -22.6 -22.8 -23.5 0.42"]}, "run_times": ["r²SCAN ground state, with core levels and field gradients, in VASP, 2 runs (174 atoms): 623 to 727 s each on 16 vCPUs (AMD EPYC, Intel Xeon).", "LAK ground state, with core levels and field gradients, in VASP (174 atoms): 1,041 s on 16 vCPUs (AMD EPYC).", "HSE06 ground state, with core levels and field gradients, in VASP (174 atoms): 3,401 s on 16 vCPUs (AMD EPYC)."]}